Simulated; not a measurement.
{"formula": "Pd6In2Bi", "space_group": "P-62m", "property": "orbital make-up of the electronic states", "method": {"name": "r²SCAN, with Löwdin's projections of the states", "program": "our DFT code", "known_error": "In our tests on 61 crystals, our DFT code and VASP agreed within 0.05 eV on a centre and 1 point on a share nine times in ten, but another choice of orbitals often changes a share by 10 to 60% of itself, and typically moves a centre by 0.1 eV, or by 0.3 for an early metal's d and 0.7 for a metal's p."}, "notes": ["Our DFT code projects the states on free atoms' orbitals, made orthogonal by Löwdin's method, and our own script averages over energy, so counts and shares are approximate.", "A shell's centre is the mean energy of the middle 80% of its filled states, over all its element's atoms, and its marks are the means around their 10% and 90% points. Its count includes its share of the bonds, so a formally empty shell has one too.", "Energies are from the Fermi level, and states are counted down to −12 eV, or −17 for In 5s, In 5p, Bi 6s and Bi 6p. A shell may have gaps between its marks, so its centre is a mean and needn't be a level. Weight in a distant band can pull a mark far out, and the centre too.", "Densities of states are of both spins, and are converged to about 5%, except beside narrow peaks and in dips. Those at the Fermi level are averaged over about 0.1 eV, so beside a steep edge they take in its tail.", "The rest of the states lies in shells that aren't named, such as most elements' outer s, or in no orbital, as between the atoms. Most metals' empty p shells aren't projected on, so their neighbours' counts and shares take in part of that weight.", "These states are calculated without spin–orbit coupling, which would split Bi 6p and In 5p."], "structure": {"cell": {"a": 7.543, "c": 3.196}, "sites": [["Pd", "3f", 0.2985, 0, 0], ["Pd", "3g", 0.6223, 0, 0.5], ["In", "2c", "1/3", "2/3", 0], ["Bi", "1b", 0, 0, 0.5]], "relaxed_in": "r²SCAN", "starting_structure": "a calculated one from the Alexandria database"}, "values": {"filled_shells": {"Pd 4d": {"electrons_per_atom": 9.4, "centre_eV": -2.59, "lower_mark_eV": -4.2, "upper_mark_eV": -1.2}, "In 5s": {"electrons_per_atom": 1.1, "centre_eV": -6.05, "lower_mark_eV": -7.9, "upper_mark_eV": -1.4}, "In 5p": {"electrons_per_atom": 2.0, "centre_eV": -3.29, "lower_mark_eV": -6.1, "upper_mark_eV": -0.6}, "Bi 6s": {"electrons_per_atom": 1.7, "centre_eV": -11.43, "lower_mark_eV": -13.0, "upper_mark_eV": -3.4}, "Bi 6p": {"electrons_per_atom": 3.1, "centre_eV": -4.13, "lower_mark_eV": -6.1, "upper_mark_eV": -0.7}}, "states_at_the_fermi_level_per_eV_per_atom": 0.36, "mean_states_per_eV_per_atom_in_ranges_from_the_fermi_level": {"−1.5 to 0 eV": 0.92, "−0.3 to 0 eV": 0.47, "0 to 0.3 eV": 0.3, "0 to 1.5 eV": 0.27}, "shares_at_the_fermi_level_percent": {"Pd 4d": 46, "In 5p": 20, "Bi 6p": 15, "In 5s": 7, "Bi 6s": 2, "the rest": 10}, "states_at_the_fermi_level_per_eV_per_atom_of_its_element": {"Pd 4d": 0.25, "In 5s": 0.11, "In 5p": 0.33, "Bi 6s": 0.07, "Bi 6p": 0.47}}, "ground_state": {"method": "r²SCAN", "program": "our DFT code", "energy_above_hull_meV_per_atom": 85, "magnetic_order": "none"}, "notes_on_the_results": {"notes": ["Within 1.5 eV of the Fermi level the density of states, per eV and atom and averaged over about 0.1 eV, is highest (2.52) at the lower end of that range. Within 1.5 eV of the Fermi level it is lowest (0.21) at +0.90 eV."]}, "run_times": {"this_property": ["Our DFT code, r²SCAN single point with density of states (9 atoms, 396 k-points, 2,100-point k-mesh for the density of states): 35 s on 16 vCPUs (AMD EPYC)."]}}